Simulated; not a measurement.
{"formula": "Ba2CaOsO6", "space_group": "Fm-3m", "property": "electric field gradients and quadrupole couplings", "method": {"name": "r²SCAN", "program": "dft", "known_error": "In our tests on 74 crystals, none a known magnet or with a U, 83 quadrupole couplings lay typically 10% from the measured ones, but small ones can be far off, and in four salts with nearly degenerate d orbitals Fe's Mössbauer splittings were mostly 1.6 to 3 times too large."}, "notes": ["The gradients are for atoms at rest. Vzz is the tensor's principal value of largest size. A coupling is the size of eQVzz/h, for the isotope's tabulated quadrupole moment Q (Stone, IAEA, INDC(NDS)-0833, 2021).", "Spin–orbit coupling is left out, which can move the gradients at and beside Os. In our tests it moved some heavy elements' by next to nothing, and Bi's in Bi₂Se₃ by over half.", "The gradients are those of the magnetic state, whose order, uneven filling of the orbitals or slight distortion can give a site a gradient or an asymmetry that the structure's symmetry forbids. Where it makes a site's atoms differ, the largest is given. An NQR line leaves out the hyperfine field of that order, which would split it.", "The remaining notes are on the crystal's structure and ground state.", "Without a U, r²SCAN can turn an insulating oxide or halide with moments into a metal.", "The magnetic orders were compared without spin–orbit coupling, which is strong on Os, and can change which is lowest.", "r²SCAN can give a metal moments that are too large, or that the real one lacks, and can choose the wrong order."], "caution": "The crystal's structure or ground state is in some doubt; see the notes after the results.", "structure": {"cell": {"a": 8.365}, "sites": [["Ba", "8c", 0.25, 0.25, 0.25], ["Ca", "4a", 0, 0, 0], ["Os", "4b", 0.5, 0.5, 0.5], ["O", "24e", 0.2705, 0, 0]], "relaxed_in": "r²SCAN", "starting_structure": "a measured one from the Crystallography Open Database"}, "values": {"sites": {"Ba": {"Vzz_1e21_V_per_m2": 0.0}, "Ca": {"Vzz_1e21_V_per_m2": 0.0}, "Os": {"Vzz_1e21_V_per_m2": 0.0}, "O": {"Vzz_1e21_V_per_m2": 3.6, "asymmetry": 0.0, "Vzz_axis": "along ⟨100⟩ (towards a neighbouring Os)", "isotope": "17O", "quadrupole_coupling_size_MHz": 2.23, "highest_NQR_line_MHz": 0.668}}}, "ground_state": {"method": "r²SCAN", "program": "dft", "energy_above_hull_meV_per_atom": 0, "magnetic_order": "ferromagnetic", "kind_of_order_is_decided_in_this_method": false}, "notes_on_the_results": {"notes": ["Among the atoms of O, Vzz lies along 3 different directions.", "By Löwdin's projections, O's p orbital along the axis of Vzz holds 1.58 electrons, and the two across it 1.67 each on average. These counts move charge from anions to cations, so they compare only between sites with like neighbours, and to about 0.03 electron. In our tests an imbalance of under 0.2 electron followed the gradient poorly.", "The remaining notes are on the crystal's structure and ground state.", "The magnetic order is undecided, since the lowest states are too close to rank with confidence.", "The Os ions lie on a symmetry axis and, by a rough count from the net moment, may have their d level partly filled. Uniform strains that split it led to no clearly lower state, but no run started from a Jahn–Teller distortion that alternates from ion to ion. So r²SCAN could have missed a gap that needs such a distortion, or an order of the orbitals or charges."]}, "run_times": {"this_property": ["r²SCAN single point with electric field gradients, 2 runs (10 atoms, spin-polarised): 13 s (11×11×11 k-mesh) and 14 s (14×14×14 k-mesh) on 16 vCPUs (AMD EPYC).", "r²SCAN single point (10 atoms, 1,024 k-points, spin-polarised): 32 s on 4 vCPUs (AMD EPYC).", "Together these used 9.3 vCPU-minutes."]}}